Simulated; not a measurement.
{"formula": "Na2OsO4", "space_group": "P-62m", "property": "elastic stiffness", "method": {"name": "r²SCAN, from the stresses under small strains with the atoms relaxed, at 0 K", "program": "dft", "known_error": "In our tests of r²SCAN on semiconductors and insulators without moments, the bulk modulus was typically 6% from the measured one (167 crystals), and the shear modulus 4%, mostly too high (57)."}, "notes": ["The values leave out spin–orbit coupling.", "The remaining notes are on the crystal's structure and ground state.", "A real form can lie above another if it is made at high pressure or temperature. DFT can also misrank two forms, as r²SCAN puts rutile above anatase, and hcp Co above bcc."], "caution": "Some of these results are doubtful; see the notes after them.", "structure": {"cell": {"a": 9.495, "c": 3.159}, "sites": [["Na", "1a", 0, 0, 0], ["Na", "2d", "1/3", "2/3", 0.5], ["Na", "3g", 0.3049, 0, 0.5], ["Os", "3f", 0.6703, 0, 0], ["O", "3g", 0.5425, 0, 0.5], ["O", "3g", 0.8064, 0, 0.5], ["O", "6j", 0.2159, 0.4325, 0]], "relaxed_in": "r²SCAN", "starting_structure": "a calculated one from the Materials Project"}, "values": {"bulk_modulus_GPa": null, "shear_modulus_GPa": null, "young_modulus_GPa": null, "poisson_ratio": null, "elastically_stable": null, "elastic_constants_GPa": null, "density_g_per_cm3": 6.06}, "ground_state": {"method": "r²SCAN", "program": "dft", "energy_above_hull_meV_per_atom": 10, "magnetic_order": "none"}, "notes_on_the_results": {"notes": ["A strain of about 1% moves atoms by up to 0.18 Å, too far for the stresses to be taken as linear in it, so there are no reliable elastic constants. The crystal is very soft along that motion, or unstable. Atoms of the site Os move furthest, one of them roughly along c, under the strain ε₁ = −0.3%, ε₂ = −0.8%, ε₄ = −0.8%, ε₅ = +1.3%, ε₆ = −0.9% (x along a and y in the plane of a and b).", "A linear fit to the stresses all the same gives, in GPa, C₁₁ = 111, C₁₂ = 39.6, C₁₃ = 43.5, C₃₃ = 265, C₄₄ = 28.3 (atoms relaxed under strains of about 1%, x along a and y in the plane of a and b). Hill's mean of those gives a bulk modulus of 76.8 GPa and a shear modulus of 39.1 GPa. These numbers may be far off, and don't count as results.", "The remaining notes are on the crystal's structure and ground state.", "The crystal lies 10 meV per atom above another structure of this formula, one built by analogy with a form of Na₂UO₄, in space group Pba2.", "At its size, the gap in r²SCAN is typically 20 to 40% too narrow, by our tests, and can be under half the real one."]}, "run_times": {"this_property": ["r²SCAN relaxation in a fixed cell for the elastic constants, 4 runs (21 atoms, 325 k-points): from 29 s (5 steps) to 2.9 min (10 steps) on 16 vCPUs (AMD EPYC), summing to 6.3 min."]}}